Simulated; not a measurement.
{"formula": "Na3TlAt4", "space_group": "Cmmm", "property": "effective masses", "method": {"name": "r²SCAN+rVV10 without spin–orbit coupling or phonons, as the bare bands' conductivity masses, averaged over each edge's carriers at 300 K", "program": "The DFT code and BoltzTraP2 26.3.1", "known_error": "Without spin–orbit coupling, masses in compounds of Tl, Pb, Bi, Po or At can be far off, and in our tests on two lead chalcogenides were about four times the measured ones or more."}, "notes": ["A carrier's mass is the harmonic mean over directions.", "The distance to the next band is the least at one k-point, among the states within 0.1 eV of the edge.", "Spin–orbit coupling on its heavy atoms can change the masses markedly.", "Coordinates of k are in the reciprocal axes of the conventional cell.", "The remaining notes are on the crystal's structure and ground state.", "Nearly all the compounds of At from which the hull is built are copies of like elements' compounds, so a missing competing phase is likelier than usual.", "Spin–orbit coupling, left out unless a result names it, is strong in At. In our r²SCAN tests it raised four astatides' formation energies by 0.2 eV per At atom, lowered KAtF₄'s by as much, and narrowed the astatides' gaps by up to 0.9 eV.", "The gap in r²SCAN+rVV10 is typically 20 to 30% too narrow, by our tests.", "With spin–orbit coupling a gap in r²SCAN+rVV10 is usually too narrow, so it needn't be nearer the real one than the gap without."], "caution": "Some of these results are doubtful; see the notes after them.", "structure": {"cell": {"a": 9.578, "b": 13.475, "c": 4.729}, "sites": [["Na", "2a", 0, 0, 0], ["Na", "4f", 0.25, 0.25, 0.5], ["Tl", "2b", 0.5, 0, 0], ["At", "4h", 0.2338, 0, 0.5], ["At", "4i", 0, 0.2423, 0]], "relaxed_in": "r²SCAN+rVV10", "starting_structure": "a guess, made by putting other elements into another crystal's structure, with its cell estimated from like compounds, by learned potentials and a fit to DFT's volumes"}, "values": {"electron_mass_mₑ": 0.44, "electron_masses_by_direction_mₑ": {"along c": 0.31, "along b": 0.52, "along a": 0.61}, "electron_density_of_states_mass_mₑ": 0.54, "effective_density_of_conduction_states_at_300_K_per_cm3": 1e+19, "conduction_bottom_at": "Γ", "distance_to_the_next_conduction_band_eV": 0.35, "hole_mass_mₑ": 1.2, "hole_masses_by_direction_mₑ": {"along a": 0.59, "along c": 1.4, "along b": 6.8}, "hole_density_of_states_mass_mₑ": 4.2, "effective_density_of_valence_states_at_300_K_per_cm3": 2.2e+20, "valence_top_at": "near k = (0.6, 0, 0.08)", "distance_to_the_next_valence_band_eV": 0.53}, "ground_state": {"method": "r²SCAN+rVV10", "program": "dft", "energy_above_hull_meV_per_atom": 16, "magnetic_order": "none"}, "notes_on_the_results": {"notes": ["With spin–orbit coupling the conduction bottom is at the zone-boundary point k = (0.5, 0.5, 0), so the electrons' masses may differ from these."]}, "run_times": {"this_property": ["r²SCAN+rVV10 single point with band energies, 2 runs (8 atoms, 32 k-points): 25 s (bands at 1 k-point) and 49 s (bands at 42 k-points) on 4 vCPUs (Intel Xeon).", "r²SCAN+rVV10 single point with band energies, 5 runs (8 atoms, 32 k-points): from 25 s (bands at 255 k-points) to 37 s (bands at 247 k-points) on 16 vCPUs (Intel Xeon), summing to 2.7 min.", "BoltzTraP2, band interpolation and Boltzmann transport (8 atoms, 3 bands, 687 irreducible k-points): 21 s on 4 vCPUs (AMD EPYC).", "Together these used 50 vCPU-minutes."]}}